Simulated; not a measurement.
{"series": "on bare Ta(110): MoL₆ dissociates at its bond to L", "what_changes": "the ligand L", "about": "These values are gathered from the members' own records, and the series may have further members that aren't given here. A pair of members is compared in the methods that have both. The methods disagree on it if two put it in opposite orders, each by more than any stated margin, and it's otherwise too close to tell if one is within that margin. Signs are counted likewise. A percentage is null where the mean size is within the margin. Agreement between methods doesn't show that they're right.", "quantities": [{"quantity": "the adsorption energy, in eV", "methods_and_checks": ["Plane-wave PAW DFT on slabs in the DFT code, with no zero-point terms. A learned potential proposed the structures, r²SCAN+rVV10 converged them, and any other method is a single point on those. This sort of step missed our check against measurements. Against 10 barriers from the gas to the dissociation of H₂, CH₄ and NH₃ on elemental metals, derived from experiments, r²SCAN+rVV10 was off by 0.34 eV on average (55% of their mean size), and too low in 9. Of 24 differences over 0.3 eV between those cases, r²SCAN+rVV10 had the right sign in 24, and was off by 0.26 eV (35%) on average. Most of the references are for a rigid face, where ours relaxes. That of H₂ on Ru is on the way in from the gas, where ours is a later saddle. No precursor was checked. RPBE has no dispersion term, so can put a state that dispersion binds, as it does a large adsorbed molecule, far too high. The methods' agreement is therefore also counted without it."], "members": [{"member": "CO", "note": "Its own record lists a doubt. Its path starts with one bond already parted, for which no saddle was located.", "r²SCAN+rVV10": -10.38, "rev-vdW-DF2": -8.67, "RPBE": -5.63}, {"member": "F", "note": "Its own record lists a doubt.", "r²SCAN+rVV10": -4.0, "rev-vdW-DF2": -3.05, "RPBE": -2.38}], "agreement": {"margin": 0.03, "all methods but RPBE": {"on_each_member's_sign": {"agree": 2, "disagree": 0}, "on_each_pair's_order": {"agree": 1, "disagree": 0}}, "all methods": {"on_each_member's_sign": {"agree": 2, "disagree": 0}, "on_each_pair's_order": {"agree": 1, "disagree": 0}}, "rev-vdW-DF2 against r²SCAN+rVV10": {"on_each_member's_sign": {"agree": 2, "disagree": 0}, "on_each_pair's_order": {"agree": 1, "disagree": 0}, "mean_difference": 1.33, "mean_absolute_difference_as_percent_of_the_mean_size": 18.5, "mean_absolute_difference_in_changes_between_members_as_percent_of_their_mean_size": 11.9}, "RPBE against r²SCAN+rVV10": {"on_each_member's_sign": {"agree": 2, "disagree": 0}, "on_each_pair's_order": {"agree": 1, "disagree": 0}, "mean_difference": 3.19, "mean_absolute_difference_as_percent_of_the_mean_size": 44.3, "mean_absolute_difference_in_changes_between_members_as_percent_of_their_mean_size": 49.1}}}, {"quantity": "the reaction energy, in eV", "methods_and_checks": ["Plane-wave PAW DFT on slabs in the DFT code, with no zero-point terms. A learned potential proposed the structures, r²SCAN+rVV10 converged them, and any other method is a single point on those. This sort of step missed our check against measurements. Against 10 barriers from the gas to the dissociation of H₂, CH₄ and NH₃ on elemental metals, derived from experiments, r²SCAN+rVV10 was off by 0.34 eV on average (55% of their mean size), and too low in 9. Of 24 differences over 0.3 eV between those cases, r²SCAN+rVV10 had the right sign in 24, and was off by 0.26 eV (35%) on average. Most of the references are for a rigid face, where ours relaxes. That of H₂ on Ru is on the way in from the gas, where ours is a later saddle. No precursor was checked. RPBE has no dispersion term, so can put a state that dispersion binds, as it does a large adsorbed molecule, far too high. The methods' agreement is therefore also counted without it."], "members": [{"member": "CO", "note": "Its own record lists a doubt.", "r²SCAN+rVV10": -9.98, "rev-vdW-DF2": -8.3, "RPBE": -5.38}, {"member": "F", "note": "Its own record lists a doubt.", "r²SCAN+rVV10": -6.74, "rev-vdW-DF2": -5.68, "RPBE": -4.39}], "agreement": {"margin": 0.03, "all methods but RPBE": {"on_each_member's_sign": {"agree": 2, "disagree": 0}, "on_each_pair's_order": {"agree": 1, "disagree": 0}}, "all methods": {"on_each_member's_sign": {"agree": 2, "disagree": 0}, "on_each_pair's_order": {"agree": 1, "disagree": 0}}, "rev-vdW-DF2 against r²SCAN+rVV10": {"on_each_member's_sign": {"agree": 2, "disagree": 0}, "on_each_pair's_order": {"agree": 1, "disagree": 0}, "mean_difference": 1.37, "mean_absolute_difference_as_percent_of_the_mean_size": 16.4, "mean_absolute_difference_in_changes_between_members_as_percent_of_their_mean_size": 19.1}, "RPBE against r²SCAN+rVV10": {"on_each_member's_sign": {"agree": 2, "disagree": 0}, "on_each_pair's_order": {"agree": 1, "disagree": 0}, "mean_difference": 3.48, "mean_absolute_difference_as_percent_of_the_mean_size": 41.6, "mean_absolute_difference_in_changes_between_members_as_percent_of_their_mean_size": 69.4}}}]}